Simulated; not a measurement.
{"formula": "MgSeO4", "space_group": "Pnma", "property": "point defect", "of": {"defect": "C on O's site", "site": ["O", "8d", 0.1247, 0.0467, 0.3281]}, "method": {"name": "DD-RSH-CAM supercell at one k-point, with the atoms held where r²SCAN left them after a search in PBEsol, and corrected for its size", "program": "VASP 6.6.1, with our DFT code for the band gap and the permittivities, and pydefect 0.10.1 for the correction", "known_error": "Four deep acceptors' levels were 0.4 to 1.2 eV deeper than measured."}, "notes": ["The remaining notes are on the crystal's structure and ground state.", "The gap in r²SCAN is typically 20 to 30% too narrow, by our tests."], "caution": "Some of these results are doubtful; see the notes after them.", "structure": {"cell": {"a": 9.035, "b": 6.712, "c": 4.918}, "sites": [["Mg", "4a", 0, 0, 0], ["Se", "4c", 0.1808, 0.25, 0.4756], ["O", "4c", 0.1219, 0.25, 0.7941], ["O", "4c", 0.3644, 0.25, 0.4444], ["O", "8d", 0.1247, 0.0467, 0.3281]], "relaxed_in": "r²SCAN", "starting_structure": "a calculated one from the Materials Project"}, "values": {"host_band_gap_eV": 8.44, "stable_charges": [4, 2, 1, -2], "further_charges_may_be_stable": true, "transition_levels": [{"charges": "+4/+2", "above_valence_band_eV": 2.15, "below_conduction_band_eV": 6.3}, {"charges": "+2/+1", "above_valence_band_eV": 4.07, "below_conduction_band_eV": 4.38}, {"charges": "+1/-2", "above_valence_band_eV": 6.73, "below_conduction_band_eV": 1.71}]}, "ground_state": {"method": "r²SCAN", "program": "our DFT code", "energy_above_hull_meV_per_atom": 0, "magnetic_order": "none"}, "notes_on_the_results": {"notes": ["Charges from +4 to −2 were calculated, in a supercell of 96 atoms whose images lie 11.3 Å apart. There, at one mean-value k-point, away from Γ, VASP relaxed 25 defect structures with PBEsol, and then, with r²SCAN, the best at each charge that the defect held. A relaxation stops, often at its first step in the second functional, once it is predicted to gain under 4 meV more in the first or 8 meV in the second, and that gain is counted. One that runs out of steps may have up to 50 meV left. The size correction (after Kumagai and Oba) uses a static permittivity of 7.2 to 8.5 by axis. Of three sites it is on the one that is lowest at a charge of −2, by 0.48 and 0.59 eV in PBEsol. Its other charges were started only there, and on another site its levels may differ.", "VASP then ran DD-RSH-CAM on seven of the defect's structures and on the perfect cell, with the atoms held. Those are the states that were stable in r²SCAN or might become so, and the hybrid hasn't tested any other charge. The valence-band top is the perfect cell's highest level, moved by r²SCAN's step from its k-point to the true top, and the gap of 8.4 eV is DD-RSH-CAM's by our DFT code. DD-RSH-CAM's share of exact exchange falls from 100% at short range to 36% at long range, which is the inverse of the crystal's electronic permittivity, and is half way between at 0.3 Å.", "As the Fermi level rises through the gap, the defect's charge goes from +4 to +2, then +1, then −2. (+4/+2) lies 2.15 eV above the valence-band top and 6.30 eV below the conduction-band bottom. It takes more than one electron at once (negative U), and there the charge +3 lies 1.24 eV higher. (+2/+1) lies 4.07 eV above the valence-band top and 4.38 eV below the conduction-band bottom. (+1/−2) lies 6.73 eV above the valence-band top and 1.71 eV below the conduction-band bottom. It takes more than one electron at once (negative U), and there the charge 0 lies 0.07 eV higher and −1 lies 0.45 eV higher.", "Counting from the valence-band top, the study from r²SCAN's energies, in HSE06's gap of 5.6 eV, has (+4/+2) at 0.51 eV; (+2/+1) at 2.50 eV; (+1/−2) at 4.43 eV. That puts (+4/+2) 5.12 eV, (+2/+1) 3.12 eV and (+1/−2) 1.19 eV below HSE06's conduction-band bottom.", "At a charge of −2, it has 1 O at 1.20 Å, where O had 1 Se at 1.63 Å and 1 Mg at 1.99 Å (of which 1 Mg is now 2.21 Å away and 1 Se is now 2.12 Å away), and lies 0.6 Å off the site, and one O atom has moved 1.9 Å towards the defect's site. At a charge of +1, with one unpaired electron and 54% of the atoms' spin on one Se, it has 3 O at 1.24 to 1.37 Å, where O had 1 Se at 1.63 Å and 1 Mg at 1.99 Å (of which 1 Mg is now 3.06 Å away and 1 Se is now 2.84 Å away), and lies 1.4 Å off the site, and one O atom has moved 2.1 Å towards the defect's site. At a charge of +2, it has 3 O at 1.24 to 1.36 Å, where O had 1 Se at 1.63 Å and 1 Mg at 1.99 Å (of which 1 Mg is now 3.08 Å away and 1 Se is now 2.87 Å away), and lies 1.4 Å off the site, and one O atom has moved 1.8 Å towards the defect's site. At a charge of +4, it has 2 O at 1.16 Å, where O had 1 Se at 1.63 Å and 1 Mg at 1.99 Å (of which 1 Mg is now 2.97 Å away and 1 Se is now 3.07 Å away), and lies 0.9 Å off the site, and one O atom has moved 2.7 Å towards the defect's site.", "At a charge of −1, DD-RSH-CAM leaves a force of 3.6 eV/Å, net of any in the perfect cell, on an atom of a localised state that misses being stable by 0.45 eV, so that state might gain up to some tenths of an eV by relaxing.", "No charge more positive than +4 was calculated, though it may reach one, so a level may be missing. Only the nearest neighbours are listed, so longer bonds may be left out.", "In the study in r²SCAN, the last hole at a charge of +4 is bound hardly more deeply, if at all, than one that traps itself in the perfect crystal, which gains 0.91 eV with its self-interaction avoided. So it may belong or pass to the host, and that charge may not be stable. In our tests on nine oxides of Zn, Cd or main-group metals, DD-RSH-CAM's gap was always wider than the measured one, by 0.7 eV on average. So this gap may be too wide, and levels may lie nearer one edge or both than is given.", "Another form of this crystal is 2 meV per atom lower, so this one may be unstable to a distortion that this supercell can't hold."]}, "run_times": {"this_property": ["Our DFT code, r²SCAN DFPT permittivity and Born charges with their ground state (24 atoms, 36 k-points, further k-points of its own for the field's response): 18 s on 16 vCPUs (AMD EPYC).", "Our DFT code, RPA@r²SCAN dielectric matrix at one q-point with its ground state (24 atoms, 2 k-points, 1,244 empty bands, 150 eV screening cutoff): 23 s on 16 vCPUs (AMD EPYC).", "Our DFT code, DD-RSH-CAM single point (24 atoms, 16 k-points): 37 s on 16 vCPUs (AMD EPYC).", "Our DFT code, DD-RSH-CAM's screened stand-in single point with band energies (24 atoms, 16 k-points, bands at 2 k-points): 51 s on 16 vCPUs (AMD EPYC).", "Our DFT code, r²SCAN single point (24 atoms, 36 k-points): 13 s on 4 vCPUs (AMD EPYC).", "Our DFT code, HSE06 single point with band energies (24 atoms, 16 k-points, bands at 2 k-points): 80 s on 16 vCPUs (AMD EPYC).", "Our DFT code, r²SCAN single point with band energies (24 atoms, 90 k-points, bands at 4 k-points): 21 s on 4 vCPUs (AMD EPYC).", "Our DFT code, r²SCAN DFPT Γ-point phonons, permittivity and Born charges with their ground state (24 atoms, 36 k-points, further k-points of its own for the field's response): 57 s on 16 vCPUs (AMD EPYC).", "pydefect, finite-size charge corrections, 35 runs: 2 to 4 s each on 4 vCPUs, summing to 99 s.", "Its runs, timed or not, include those on the perfect crystal, and the semilocal search for the defect's structures."]}}